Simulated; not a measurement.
{"formula": "MgHgSe2", "space_group": "Pmn2_1", "property": "spontaneous polarisation and its reversal", "method": {"name": "r²SCAN+rVV10, by the Berry phase along a path from a relaxed non-polar structure, at 0 K", "program": "The DFT code, with our own scripts for that structure, the path, the branch and the barrier", "known_error": "The error of these figures isn't known, since our tests against measurement counted no such run."}, "notes": ["Of five far references that were found, DFT was given only the one that a learned potential, PET-OMat, chose after relaxing each itself. No value here is the potential's.", "References were sought only in the crystal's primitive cell. An antipolar order that needs a larger cell wasn't tried, and could lie far lower, even below the crystal.", "The search can miss a real ferroelectric, as in our tests it did NaNO₂, which reverses by turning its groups.", "Spin–orbit coupling, which the path leaves out, may narrow the gap along it, and if it closes the gap the polarisation doesn't hold.", "The remaining notes are on the crystal's structure and ground state.", "Without spin–orbit coupling, a narrow gap in r²SCAN+rVV10 of a compound of Sb, Te, Hg or Tl can be too wide as well as too narrow."], "caution": "Some of these results are doubtful; see the notes after them.", "values": {"spontaneous_polarisation_μC_per_cm2": null, "switching_barrier_upper_bound_meV_per_atom": null, "polar_well_depth_upper_bound_meV_per_atom": null, "ideal_switching_field_upper_bound_MV_per_cm": null}, "structure": {"cell": {"a": 4.28, "b": 8.49, "c": 6.04}, "sites": [["Mg", "2a", 0, 0.1226, 0], ["Hg", "2a", 0, 0.6329, 0.0058], ["Se", "2a", 0, 0.3696, 0.2439], ["Se", "2a", 0, 0.8865, 0.266]], "relaxed_in": "r²SCAN+rVV10", "starting_structure": "a calculated one from the Alexandria database"}, "ground_state": {"method": "r²SCAN+rVV10", "program": "dft", "energy_above_hull_meV_per_atom": 35, "magnetic_order": "none"}, "notes_on_the_results": {"notes": ["This run failed a check, so its figures are only in these notes, as calculated, and aren't given as values. The route that was found is so long and so high that it says little of the crystal's own polarisation.", "The polarisation came out as 0.7 μC/cm², along −c. The polarisation is the change from the reference, a non-polar structure halfway to the reversed crystal, on the one branch that the Berry phase follows over 11 points of a path from there to the crystal, which are interpolated and not relaxed. It is the charge that this route carries, and one that moves other atoms, or turns whole molecules, can give another size or the opposite sign.", "Relaxed with its symmetry held, the reference has space group Pnnm, and came out 20.1 meV per atom above the crystal.", "With its own axes and origin, it has a = 6.597 Å, b = 7.249 Å and c = 3.99 Å, with Mg at 2a (0, 0, 0), Hg at 2c (0, 0.5, 0) and Se at 4g (0.3101, 0.308, 0).", "From the reference to the crystal, the crystal's sites move along the polarisation by Mg +0.03, Hg 0.00, Se1 −0.30 and Se2 +0.30 Å, measured from the mean of the Se atoms. The largest shift in any direction is 1.52 Å, of Mg.", "Barrier to reversal: at most 317 meV per atom, at 40% of the way from the crystal to the reference. The points between the two are interpolated and not relaxed, so the hump may be far smaller or absent on a better path, and another route could be easier. Without the hump, the barrier would be the reference's own height.", "No switching field is given, since the polarisation is under 1 μC/cm².", "The path has a gap at every point that was calculated, and the reference's is 1.85 eV.", "The search found only far references, which take a large shear, or a shift of over 1.2 Å for some atom or 0.56 Å as a root mean square. A real crystal may well not switch by so long a route.", "A path with a barrier of over 300 meV per atom doesn't show that a field could reverse the crystal."]}, "run_times": {"this_property": ["The learned potential PET-OMat, screening of polarisation-switching paths (8 atoms, 5 paths): 19 s on 4 vCPUs (AMD EPYC).", "r²SCAN+rVV10 relaxation (8 atoms, 90 k-points, 13 steps): 18 s on 16 vCPUs (AMD EPYC).", "r²SCAN+rVV10 relaxation (8 atoms, 90 k-points, 2 steps): 11 s on 4 vCPUs (AMD EPYC).", "r²SCAN+rVV10 single point (8 atoms, 224 k-points): 16 s on 4 vCPUs (AMD EPYC).", "r²SCAN+rVV10 single point with band energies, 3 runs (8 atoms, 54 k-points): from 8 s (bands at 7 k-points) to 17 s (bands at 88 k-points) on 4 vCPUs (AMD EPYC), summing to 38 s.", "r²SCAN+rVV10 single point with Berry-phase polarisation, 2 runs (8 atoms, 270 k-points): 18 to 22 s each on 4 vCPUs (AMD EPYC).", "r²SCAN+rVV10 single point with Berry-phase polarisation, 9 runs (8 atoms, 270 k-points): 9 to 16 s each on 16 vCPUs (AMD EPYC), summing to 1.9 min.", "Together these used 43 vCPU-minutes."]}}